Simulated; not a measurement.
{"material": "amorphous SiO₂/largely crystalline HfO₂ with an oxide layer of Eu", "family": "dipole layers between amorphous silica and largely crystalline hafnia", "design": {"dopant": "Eu", "codopant": null, "share": 50}, "added_cations_1e14_per_cm2": {"Eu": 7.26}, "method": "Learned potentials made this structure. NEP89 quenched the two films, and PET-MAD relaxed them, and then, with every mass set to 25 u, melted the middle of the stack at 5000 K, held it at 3200 K for 4.5 ps, cooled it to 1400 K in 9 ps and then to 100 K, and relaxed it. r²SCAN in VASP at 420 eV (PAW, Γ point, dipole correction) then relaxed it for up to 12 steps, towards 0.12 eV/Å. Atoms tagged 0 stayed where the potentials put them, and those tagged 2 moved as one body. A threshold shift is the vacuum step of a blank, which is the same stack with a layer of HfO₂, less this stack's. The learned potential is poor for open 4f shells, so it melted Y in place of Eu, and only the DFT relaxation tells the two apart. There Eu is trivalent, with its 4f electrons held in the core, so their levels are left out of the gap. Our DFT code has no PAW file of Eu, Gd or Yb with 4f in the core, so VASP calculated these cells. The undoped ones are our DFT code's.", "check_against_measurements": "This method missed its check: for six elements, differences between mean shifts were 0.32 V off, where 0.25 was allowed and predicting no change gives 0.44. That supports a large change's direction, and not its size. The other quantities are unchecked. No measured shift was compared for Eu.", "limits": "There is no silicon channel, gate metal or fixed charge, and the layer was put at the interface by hand. The potentials have no explicit long-range electrostatics. PET-MAD's energies favour large dipoles more than r²SCAN's do, so it probably exaggerates differences between layers. The slab's free faces can set its gap. The melt's height is fixed by an assumed volume for each oxide, which the added thickness mostly repeats.", "note": "This is one small glass. Its step scatters from glass to glass by 0.6 to 1.2 V, depending on the layer, so only the mean of many is a prediction. A state's shares are of its weight inside VASP's PAW spheres, and another division would give other shares.", "zero_of_the_shifts": "The blank only adds HfO₂ to HfO₂, which should shift nothing, yet its vacuum step lies 0.26 ± 0.05 V from that of the stack with no layer, for an unknown cause. So the zero of these shifts is unsure by about that much, and those from the blank were mostly more negative than the measured ones.", "threshold_shift_of_all_cells_V": {"mean": -0.406, "standard_error": 0.071, "cells": 128, "mean_from_the_stack_with_no_layer": -0.141}, "r2SCAN": {"vacuum_step_hafnia_less_silica_eV": -1.577, "slab_gap_eV": 4.113, "highest_filled_state_shares": {"Si": 0.0, "O": 0.88, "Hf": 0.09, "Eu": 0.03}, "lowest_empty_state_shares": {"Si": 0.0, "O": 0.14, "Hf": 0.86, "Eu": 0.0}, "threshold_shift_V": -0.335, "largest_force_left_eV_per_angstrom": 0.072, "dopants": {"Eu": {"effective_coordination_number": 5.62, "oxygen_bond_angstrom": 2.329, "share_of_its_oxygens_on_Si": 0.43, "share_of_its_oxygens_on_Hf": 0.57}}, "Si_O_Si_bridges": 42, "oxygens_on_one_Si": 12, "O_O_bonds": 0}, "structure_from_the_learned_potentials": {"cell_angstrom": [10.5, 10.5, 29.0], "elements": "Si Si O O O O Si Si O Si Si Si O O Si O O O O O Si Si Si O Si Si O O Si Si O Si O O O O O Si Si O O O O O O O O O O O Si O Si O O O Si O O O Si O O O O O O O O Si Si O O O O O O O O Hf Hf O Hf Hf O O Hf O O Hf Hf O O O Hf O O O O O O O Hf O O Hf Hf Hf Hf O O Hf Hf O O O Hf Hf O O O O O O Hf O O Hf Hf O O O O Hf O O Hf O O O Hf O Hf O O O O O O O Eu Eu O O Eu O Eu O O Eu O Eu Eu Eu", "tags": "01010001011101111101010101100000111011110001101110110101101000011001101012222211222222211221121212121111111222211221222111212212121221111122111111111111111111111111", "positions_angstrom": [[0.085, 1.847, 6.125], [1.057, 8.175, 9.174], [5.733, 1.923, 8.787], [2.824, 5.046, 11.834], [9.48, 2.924, 5.494], [9.494, 8.159, 6.065], [8.336, 3.964, 6.121], [0.963, 9.831, 11.639], [6.788, 7.422, 5.835], [3.069, 3.503, 11.24], [6.806, 2.081, 9.994], [7.174, 7.966, 15.233], [6.843, 3.628, 5.546], [6.079, 6.2, 11.233], [6.045, 7.757, 10.682], [1.155, 5.074, 14.127], [6.854, 3.556, 10.742], [7.763, 0.224, 12.858], [8.656, 5.58, 6.016], [7.462, 6.334, 15.432], [0.212, 9.227, 6.416], [0.155, 2.223, 11.228], [4.4, 2.756, 8.392], [2.816, 7.061, 13.691], [8.275, 7.118, 6.497], [8.657, 7.09, 9.6], [1.628, 8.935, 10.461], [4.267, 8.167, 5.054], [3.259, 9.254, 5.804], [3.869, 7.798, 8.172], [1.657, 8.867, 5.693], [5.261, 3.991, 5.807], [0.524, 2.7, 19.732], [8.37, 5.594, 10.119], [10.124, 9.008, 12.16], [4.216, 2.88, 5.182], [2.057, 10.035, 12.791], [8.874, 1.147, 13.608], [7.33, 5.057, 11.267], [3.548, 3.388, 9.654], [1.594, 2.156, 5.576], [10.28, 0.24, 5.929], [2.362, 7.375, 8.6], [4.914, 7.92, 9.488], [0.401, 0.662, 10.875], [8.092, 7.309, 8.117], [8.221, 1.702, 9.286], [4.141, 2.748, 12.127], [9.682, 2.144, 12.582], [3.715, 9.208, 7.374], [9.611, 8.888, 13.69], [7.623, 8.099, 10.379], [5.203, 6.975, 5.733], [6.284, 0.911, 10.977], [8.313, 3.641, 7.701], [5.182, 0.322, 13.421], [6.264, 10.48, 12.272], [0.012, 2.103, 7.726], [10.263, 7.295, 9.627], [4.516, 6.73, 7.172], [3.172, 1.799, 5.853], [5.078, 5.465, 5.107], [3.427, 1.845, 7.464], [1.594, 2.859, 11.527], [10.064, 3.155, 10.005], [3.462, 0.288, 5.296], [4.916, 3.97, 7.419], [5.712, 8.92, 11.855], [5.533, 7.838, 15.018], [9.313, 2.744, 8.595], [2.604, 5.479, 13.399], [0.502, 9.185, 8.034], [5.228, 0.295, 18.978], [4.289, 4.223, 22.134], [1.812, 2.467, 23.891], [4.622, 5.972, 23.945], [9.871, 2.465, 23.946], [1.813, 5.97, 23.892], [8.082, 8.278, 13.855], [5.304, 5.575, 15.468], [3.179, 9.469, 22.418], [7.061, 9.471, 23.89], [5.766, 7.718, 23.52], [0.515, 4.215, 23.521], [4.289, 0.72, 22.134], [1.761, 7.72, 21.933], [0.514, 7.716, 23.52], [2.468, 9.475, 20.276], [0.097, 9.27, 16.66], [0.517, 0.716, 23.521], [8.43, 9.468, 22.418], [8.072, 0.862, 17.895], [5.228, 7.945, 18.589], [9.541, 0.717, 22.133], [6.811, 2.037, 16.283], [7.012, 7.716, 21.933], [10.376, 0.366, 18.886], [1.812, 9.468, 23.891], [2.627, 0.726, 18.007], [7.063, 5.971, 23.893], [8.689, 4.211, 18.351], [2.492, 2.254, 15.316], [6.953, 4.125, 19.729], [10.442, 7.687, 14.392], [8.05, 7.471, 18.182], [1.57, 7.667, 19.808], [1.848, 4.195, 19.88], [3.178, 5.972, 22.419], [5.764, 0.718, 23.521], [4.621, 9.469, 23.945], [7.059, 2.468, 23.89], [6.83, 7.5, 19.773], [9.5, 6.065, 18.391], [9.872, 5.966, 23.943], [1.761, 4.219, 21.935], [2.6, 7.756, 18.108], [8.428, 2.466, 22.419], [8.429, 5.967, 22.418], [4.619, 2.472, 23.946], [7.764, 9.468, 20.049], [2.951, 2.39, 20.285], [3.422, 6.121, 16.354], [9.539, 4.214, 22.134], [8.293, 2.42, 20.252], [3.179, 2.471, 22.418], [7.011, 0.718, 21.934], [0.233, 2.552, 16.856], [5.764, 4.22, 23.522], [9.548, 2.315, 18.442], [7.009, 4.22, 21.935], [8.21, 5.947, 20.275], [1.762, 0.721, 21.933], [9.54, 7.718, 22.131], [9.058, 9.36, 17.883], [5.613, 5.341, 17.332], [2.984, 6.038, 20.234], [6.883, 0.891, 19.809], [2.959, 4.186, 18.189], [4.29, 7.721, 22.132], [9.871, 9.466, 23.945], [1.628, 0.775, 19.774], [0.548, 5.692, 19.608], [4.131, 6.206, 18.368], [5.145, 1.051, 16.321], [3.738, 4.644, 14.292], [0.064, 5.843, 16.648], [8.264, 1.94, 14.86], [2.852, 9.431, 15.634], [7.635, 9.089, 16.302], [5.92, 3.557, 15.264], [1.785, 4.122, 16.111], [1.579, 7.577, 15.949], [10.305, 8.052, 19.032], [6.486, 2.914, 18.019], [4.352, 2.292, 18.486], [5.691, 2.595, 20.267], [9.339, 5.749, 14.311], [8.075, 5.091, 12.694], [5.677, 5.725, 19.833], [3.785, 9.01, 13.631], [9.86, 10.452, 14.258], [1.272, 0.616, 16.096], [4.312, 2.344, 14.169], [4.251, 9.597, 17.437]]}, "structure_after_r2SCAN": {"cell_angstrom": [10.5, 10.5, 29.0], "elements": "Si Si O O O O Si Si O Si Si Si O O Si O O O O O Si Si Si O Si Si O O Si Si O Si O O O O O Si Si O O O O O O O O O O O Si O Si O O O Si O O O Si O O O O O O O O Si Si O O O O O O O O Hf Hf O Hf Hf O O Hf O O Hf Hf O O O Hf O O O O O O O Hf O O Hf Hf Hf Hf O O Hf Hf O O O Hf Hf O O O O O O Hf O O Hf Hf O O O O Hf O O Hf O O O Hf O Hf O O O O O O O Eu Eu O O Eu O Eu O O Eu O Eu Eu Eu", "tags": "01010001011101111101010101100000111011110001101110110101101000011001101012222211222222211221121212121111111222211221222111212212121221111122111111111111111111111111", "positions_angstrom": [[0.085, 1.847, 6.125], [1.066, 8.174, 9.164], [5.733, 1.923, 8.787], [2.873, 5.026, 11.7], [9.48, 2.924, 5.494], [9.494, 8.159, 6.065], [8.336, 3.964, 6.121], [0.932, 9.869, 11.567], [6.788, 7.422, 5.835], [3.089, 3.48, 11.144], [6.834, 2.025, 9.952], [7.177, 7.968, 15.144], [6.843, 3.628, 5.546], [6.092, 6.143, 11.143], [6.085, 7.709, 10.625], [1.321, 5.029, 14.055], [6.877, 3.496, 10.688], [7.846, 0.272, 12.756], [8.656, 5.58, 6.016], [7.45, 6.327, 15.22], [0.212, 9.227, 6.416], [0.186, 2.237, 11.17], [4.4, 2.756, 8.392], [2.871, 7.017, 13.546], [8.275, 7.118, 6.497], [8.691, 7.056, 9.579], [1.652, 8.952, 10.441], [4.267, 8.167, 5.054], [3.259, 9.254, 5.804], [3.869, 7.798, 8.172], [1.657, 8.867, 5.693], [5.261, 3.991, 5.807], [0.635, 2.455, 19.595], [8.399, 5.555, 10.08], [10.092, 9.031, 12.049], [4.216, 2.88, 5.182], [1.979, 10.114, 12.759], [8.969, 1.127, 13.546], [7.333, 4.996, 11.192], [3.503, 3.422, 9.566], [1.594, 2.156, 5.576], [10.28, 0.24, 5.929], [2.362, 7.375, 8.6], [4.927, 7.915, 9.472], [0.39, 0.682, 10.77], [8.092, 7.309, 8.117], [8.251, 1.66, 9.251], [4.177, 2.662, 11.946], [9.784, 2.15, 12.564], [3.715, 9.208, 7.374], [9.589, 8.843, 13.577], [7.67, 8.059, 10.379], [5.203, 6.975, 5.733], [6.335, 0.804, 10.876], [8.313, 3.641, 7.701], [5.287, 0.268, 13.332], [6.362, 10.415, 12.192], [0.012, 2.103, 7.726], [10.294, 7.266, 9.618], [4.516, 6.73, 7.172], [3.172, 1.799, 5.853], [5.078, 5.465, 5.107], [3.427, 1.845, 7.464], [1.617, 2.862, 11.478], [10.047, 3.185, 9.998], [3.462, 0.288, 5.296], [4.916, 3.97, 7.419], [5.783, 8.863, 11.804], [5.526, 7.934, 15.052], [9.313, 2.744, 8.595], [2.737, 5.43, 13.272], [0.502, 9.185, 8.034], [5.38, 0.032, 18.757], [4.348, 3.964, 21.964], [1.872, 2.208, 23.721], [4.681, 5.714, 23.775], [9.93, 2.206, 23.776], [1.872, 5.711, 23.722], [8.019, 8.395, 13.773], [5.441, 5.444, 15.353], [3.238, 9.21, 22.248], [7.12, 9.212, 23.72], [5.826, 7.46, 23.35], [0.574, 3.956, 23.351], [4.348, 0.462, 21.964], [1.82, 7.461, 21.763], [0.573, 7.457, 23.35], [2.522, 9.216, 20.127], [0.114, 9.041, 16.525], [0.576, 0.457, 23.351], [8.489, 9.209, 22.248], [8.15, 0.713, 17.774], [5.308, 7.703, 18.49], [9.6, 0.458, 21.963], [6.937, 1.918, 16.188], [7.071, 7.457, 21.763], [10.445, 0.136, 18.756], [1.872, 9.209, 23.721], [2.696, 0.471, 17.854], [7.122, 5.712, 23.723], [8.775, 3.975, 18.226], [2.616, 2.137, 15.216], [7.031, 3.888, 19.583], [10.382, 7.574, 14.199], [8.127, 7.245, 18.03], [1.662, 7.408, 19.643], [1.95, 3.946, 19.737], [3.237, 5.713, 22.249], [5.823, 0.46, 23.351], [4.68, 9.21, 23.775], [7.118, 2.209, 23.72], [6.91, 7.25, 19.614], [9.561, 5.841, 18.267], [9.931, 5.707, 23.773], [1.82, 3.96, 21.765], [2.672, 7.47, 17.961], [8.487, 2.207, 22.249], [8.488, 5.708, 22.248], [4.678, 2.213, 23.776], [7.868, 9.218, 19.901], [3.03, 2.133, 20.132], [3.556, 5.923, 16.207], [9.598, 3.956, 21.964], [8.377, 2.182, 20.11], [3.238, 2.212, 22.248], [7.07, 0.459, 21.764], [0.304, 2.374, 16.762], [5.823, 3.961, 23.352], [9.645, 2.098, 18.35], [7.068, 3.961, 21.765], [8.292, 5.703, 20.117], [1.821, 0.462, 21.763], [9.599, 7.459, 21.961], [9.147, 9.153, 17.808], [5.756, 5.223, 17.203], [3.061, 5.789, 20.101], [6.963, 0.651, 19.662], [3.069, 4.003, 18.064], [4.349, 7.462, 21.962], [9.93, 9.207, 23.775], [1.725, 0.517, 19.604], [0.666, 5.42, 19.37], [4.22, 5.977, 18.231], [5.28, 0.935, 16.144], [3.961, 4.632, 14.042], [0.008, 5.638, 16.473], [8.407, 1.933, 14.806], [2.89, 9.274, 15.461], [7.646, 9.003, 16.295], [6.059, 3.47, 15.176], [1.818, 3.961, 16.052], [1.642, 7.378, 15.756], [10.385, 7.795, 18.902], [6.54, 2.805, 17.86], [4.411, 2.042, 18.271], [5.795, 2.324, 20.098], [9.411, 5.546, 14.234], [8.035, 4.987, 12.632], [5.76, 5.473, 19.691], [3.784, 9.003, 13.42], [9.906, 10.389, 14.187], [1.326, 0.426, 15.92], [4.441, 2.29, 14.029], [4.557, 9.321, 17.071]]}, "run_times": ["melt and quench of 2 cells with the learned potential PET-MAD, 64 runs (164 atoms): 2,331 to 5,099 s each on 4 vCPUs (AMD EPYC, Intel Xeon).", "r²SCAN relaxation in VASP, 128 runs (164 atoms): 930 to 4,250 s each on 16 vCPUs (AMD EPYC, Intel Xeon).", "HSE06 single point in VASP, 4 runs (164 atoms): 1,273 to 1,551 s each on 16 vCPUs (AMD EPYC)."]}